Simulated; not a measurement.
{"formula": "BaCdSb2", "space_group": "I4/mmm", "property": "electric field gradients and quadrupole couplings", "method": {"name": "r²SCAN+rVV10", "program": "dft", "known_error": "In our tests on 74 crystals, 83 quadrupole couplings of various elements lay typically 10% from the measured ones, and within 25% four times in five, though small ones can be far off."}, "notes": ["The gradients are for atoms at rest. Vzz is the tensor's principal value of largest size. A coupling is the size of eQVzz/h, for the isotope's tabulated quadrupole moment Q (Stone, IAEA, INDC(NDS)-0833, 2021). A site's number counts its element's sites in the structure's order.", "Spin–orbit coupling is left out, which can move the gradients at and beside Sb. In our tests it moved some heavy elements' by next to nothing, and Bi's in Bi₂Se₃ by over half.", "The remaining notes are on the crystal's structure and ground state.", "A real form can lie above another if it is made at high pressure or temperature. DFT can also misrank two forms, as r²SCAN puts rutile above anatase, and hcp Co above bcc."], "caution": "Some of these results are doubtful; see the notes after them.", "values": {"sites": {"Ba": {"Vzz_1e21_V_per_m2": 0.83, "asymmetry": 0.0, "isotope": "137Ba", "quadrupole_coupling_size_MHz": 4.72, "highest_NQR_line_MHz": 2.36}, "Cd": {"Vzz_1e21_V_per_m2": -2.75, "asymmetry": 0.0}, "Sb1": {"Vzz_1e21_V_per_m2": -54.6, "asymmetry": 0.21, "Vzz_axis": "along c", "isotope": "121Sb", "quadrupole_coupling_size_MHz": 718, "highest_NQR_line_MHz": 213}, "Sb2": {"Vzz_1e21_V_per_m2": 7.1, "asymmetry": 0.0, "Vzz_axis": "along c", "isotope": "121Sb", "quadrupole_coupling_size_MHz": 93.2, "highest_NQR_line_MHz": 28.0}}}, "structure": {"cell": {"a": 4.553, "c": 24.508}, "sites": [["Ba", "4e", 0, 0, 0.1122], ["Cd", "4d", 0, 0.5, 0.25], ["Sb", "4c", 0, 0.5, 0], ["Sb", "4e", 0, 0, 0.3251]], "relaxed_in": "r²SCAN+rVV10", "starting_structure": "a calculated one from the Materials Project"}, "ground_state": {"method": "r²SCAN+rVV10", "program": "dft", "energy_above_hull_meV_per_atom": 16, "magnetic_order": "none"}, "notes_on_the_results": {"notes": ["By Löwdin's projections, Sb1's p orbital along the axis of Vzz holds 1.48 electrons, and the two across it 0.96 each on average; Sb2's p orbital along the axis of Vzz holds 1.42 electrons, and the two across it 1.43 each on average. These counts move charge from anions to cations, so they compare only between sites with like neighbours, and to about 0.03 electron. In our tests such counts followed large changes of a gradient, but not always those of about 10%.", "At Ba and Cd, a coarser mesh of k-points may change the gradient by up to a quarter, or by 0.04 × 10²¹ V/m² where it is small.", "The remaining notes are on the crystal's structure and ground state.", "The crystal lies 16 meV per atom above another structure of this formula, one from our own calculations in space group Imm2."]}, "run_times": {"this_property": ["r²SCAN+rVV10 single point with electric field gradients, 2 runs (8 atoms): 11 s (800 k-points) and 17 s (1,600 k-points) on 16 vCPUs (AMD EPYC).", "r²SCAN+rVV10 single point (8 atoms, 400 k-points): 31 s on 4 vCPUs (AMD EPYC).", "Together these used 9.5 vCPU-minutes."]}}